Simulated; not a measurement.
{"formula": "BaSr2GaO4F", "space_group": "I4/mcm", "property": "point defect", "of": {"defect": "Si on Ga's site"}, "method": {"name": "DD-RSH-CAM supercell at one k-point, with the atoms held where r²SCAN left them after a search in PBEsol, and corrected for its size", "program": "VASP 6.6.1, with our DFT code for the band gap and the permittivities, and pydefect 0.10.1 for the correction", "known_error": "Seventeen donors' levels were 0.19 eV from measured ones on average, but the six deeper than 0.1 eV were 0.4 off and the worst 1.7."}, "notes": ["Charges from +1 to −1 were calculated, in a supercell of 72 atoms whose images lie 9.8 Å apart. There, at one mean-value k-point, away from Γ, VASP relaxed ten defect structures with PBEsol, and then, with r²SCAN, the best at each charge that the defect held. A relaxation stops, often at its first step in the second functional, once it is predicted to gain under 4 meV more in the first or 8 meV in the second, and that gain is counted. One that runs out of steps may have up to 50 meV left. The size correction (after Kumagai and Oba) uses a static permittivity of 13.5 to 14.7 by axis.", "Only the nearest neighbours are listed, so longer bonds may be left out.", "In our tests on nine oxides of Zn, Cd or main-group metals, DD-RSH-CAM's gap was always wider than the measured one, by 0.7 eV on average. So this gap may be too wide, and levels may lie nearer one edge or both than is given.", "The remaining notes are on the crystal's structure and ground state.", "The gap in r²SCAN is typically 20 to 30% too narrow, by our tests."], "caution": "Some of these results are doubtful; see the notes after them.", "structure": {"cell": {"a": 6.904, "c": 11.427}, "sites": [["Ba", "4a", 0, 0, 0.25], ["Sr", "8h", 0.1676, 0.6676, 0], ["Ga", "4b", 0, 0.5, 0.25], ["O", "16l", 0.1432, 0.6432, 0.3577], ["F", "4c", 0, 0, 0]], "relaxed_in": "r²SCAN", "starting_structure": "a calculated one from the Materials Cloud three-dimensional crystals database, as copied in the data set Massive Atomic Diversity"}, "values": {"host_band_gap_eV": 7.43, "stable_charges": null, "transition_levels": [{"charges": "+1/0", "above_valence_band_eV": null, "below_conduction_band_eV": null}, {"charges": "0/-1", "above_valence_band_eV": null, "below_conduction_band_eV": null}]}, "ground_state": {"method": "r²SCAN", "program": "our DFT code", "energy_above_hull_meV_per_atom": 0, "magnetic_order": "none"}, "notes_on_the_results": {"notes": ["VASP then ran DD-RSH-CAM on three of the defect's structures and on the perfect cell, with the atoms held. Those are the states that were stable in r²SCAN or might become so, and the hybrid hasn't tested any other charge. The valence-band top is the perfect cell's highest level, moved by r²SCAN's step from its k-point to the true top, and the gap of 7.4 eV is DD-RSH-CAM's by our DFT code. DD-RSH-CAM's share of exact exchange falls from 100% at short range to 29% at long range, which is the inverse of the crystal's electronic permittivity, and is half way between at 0.3 Å.", "As the Fermi level rises through the gap, the defect's charge seems to go from +1 to 0, then −1. (+1/0) isn't settled: at a charge of 0, the study in r²SCAN, with self-interaction taken out, traps its electron, and the hybrid binds it less than that study does, and by under 0.6 eV if at all, on a structure from that study. Whatever that state's energy, the charges +1 and −1 cross 7.21 eV above the valence-band top and 0.21 eV below the conduction-band bottom, so the donor level is at least that deep. (0/−1) isn't settled: at a charge of 0, the study in r²SCAN, with self-interaction taken out, traps its electron, and the hybrid binds it less than that study does, and by under 0.6 eV if at all, on a structure from that study. The charge of −1 may not be stable at all, since the state at a charge of 0 may lie lower.", "Counting from the valence-band top, the study from r²SCAN's energies, in HSE06's gap of 5.7 eV, has (+1/0) at 5.06 eV. That puts (+1/0) 0.67 eV below HSE06's conduction-band bottom. That study's energy at a charge of 0 isn't plain r²SCAN's, whose self-interaction tends to spread a carrier. The trapped electron's energy is taken from its orbital, as calculated in the same structure without that carrier. Not all of that study's levels are settled.", "At a charge of +1, it has 4 O at 1.65 Å, where Ga had 4 O at 1.86 Å. At a charge of −1, it has 3 O at 1.74 Å, where Ga had 4 O at 1.86 Å (of which 1 O is now 2.56 Å away), and lies 0.4 Å off the site.", "At a charge of −1, DD-RSH-CAM leaves a force of 0.8 eV/Å, net of any in the perfect cell, on an atom, so that state might gain up to some tenths of an eV by relaxing. With self-interaction taken out, the study in r²SCAN traps an electron 0.67 eV from the conduction-band bottom, at a charge of 0. Methods can differ by half an eV or more on such a carrier, even on one structure.", "These further numbers aren't settled. A state at a charge of 0 isn't counted, since a carrier is bound less than in r²SCAN with its self-interaction taken out. If it is counted, then by DD-RSH-CAM's own states, at +1, 0 and −1, (+1/0) lies 0.36 eV below the conduction-band bottom, and (0/−1) lies 0.06 eV below the conduction-band bottom.", "No starting structure put a second electron into the first one's distortion, so a state with two may lie lower than any here, which would deepen its level or add one."]}, "run_times": {"this_property": ["Our DFT code, r²SCAN DFPT permittivity and Born charges with their ground state (18 atoms, 32 k-points, further k-points of its own for the field's response): 11 s on 16 vCPUs (AMD EPYC).", "Our DFT code, RPA@r²SCAN dielectric matrix at one q-point with its ground state (18 atoms, 4 k-points, 1,136 empty bands, 150 eV screening cutoff): 35 s on 16 vCPUs (AMD EPYC).", "Our DFT code, DD-RSH-CAM single point (18 atoms, 3×3×3 k-mesh): 36 s on 16 vCPUs (AMD EPYC).", "Our DFT code, DD-RSH-CAM's screened stand-in single point with band energies (18 atoms, 3×3×3 k-mesh, bands at 1 k-point): 44 s on 16 vCPUs (AMD EPYC).", "Our DFT code, r²SCAN single point (18 atoms, 32 k-points): 5 s on 4 vCPUs (Intel Xeon 6975P-C).", "Our DFT code, HSE06 single point with band energies (18 atoms, 3×3×3 k-mesh, bands at 1 k-point): 40 s on 16 vCPUs (AMD EPYC).", "Our DFT code, r²SCAN single point with band energies (18 atoms, 75 k-points, bands at 4 k-points): 12 s on 4 vCPUs (AMD EPYC).", "Our DFT code, r²SCAN DFPT Γ-point phonons, permittivity and Born charges with their ground state (18 atoms, 32 k-points, further k-points of its own for the field's response): 28 s on 16 vCPUs (AMD EPYC).", "pydefect, finite-size charge corrections, 17 runs: 2 to 3 s each on 4 vCPUs, summing to 38 s.", "Its runs, timed or not, include those on the perfect crystal, and the semilocal search for the defect's structures."]}}